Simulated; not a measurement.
{"series": "Responses to fields and strains: Al0.75Sc0.25N with n Y on cation sites, in a cell of 48 formula units, stress-free", "what_changes": "the number n", "about": "These values are gathered from the members' own records, and the series may have further members that aren't given here. A pair of members is compared in the methods that have both. The methods disagree on it if two put it in opposite orders, each by more than any stated margin, and it's otherwise too close to tell if one is within that margin. Signs are counted likewise. A percentage is null where the mean size is within the margin. Agreement between methods doesn't show that they're right.", "quantities": [{"quantity": "the wurtzite phase's static permittivity along c", "methods_and_checks": ["DFT, for one domain at 0 K, from structures that the learned potential PET-MAD proposed. Each functional has its own relaxations. Against measurements, the static permittivity of stress-free cells in r²SCAN+rVV10 had errors of −35 to +15% (9 values) in AlN and its alloys."], "members": [{"member": "n = 0 (Al36Sc12N48)", "r²SCAN+rVV10": 11.97, "r²SCAN": 11.98, "PBEsol": 12.8, "LDA": 12.58, "HSE06": 11.86}, {"member": "n = 1 (Al35Sc12YN48)", "r²SCAN+rVV10": 12.19, "r²SCAN": 12.21, "PBEsol": 13.04, "LDA": 12.82, "HSE06": 12.08}, {"member": "n = 2 (Al34Sc12Y2N48)", "r²SCAN+rVV10": 12.47, "r²SCAN": 12.5, "PBEsol": 13.35, "LDA": 13.12, "HSE06": 12.37}, {"member": "n = 4 (Al32Sc12Y4N48)", "r²SCAN+rVV10": 13.29, "r²SCAN": 13.32, "PBEsol": 14.24, "LDA": 14.0, "HSE06": 13.17}, {"member": "n = 6 (Al30Sc12Y6N48)", "r²SCAN+rVV10": 14.22, "r²SCAN": 14.22, "PBEsol": 15.28, "LDA": 15.04, "HSE06": 14.08}, {"member": "n = 8 (Al28Sc12Y8N48)", "r²SCAN+rVV10": 14.37, "r²SCAN": 14.39, "PBEsol": 15.45, "LDA": 15.21, "HSE06": 14.25}], "agreement": {"margin": 0.05, "all methods": {"on_each_member's_sign": {"agree": 6, "disagree": 0}, "on_each_pair's_order": {"agree": 15, "disagree": 0}}, "r²SCAN against r²SCAN+rVV10": {"on_each_member's_sign": {"agree": 6, "disagree": 0}, "on_each_pair's_order": {"agree": 15, "disagree": 0}, "mean_difference": 0.0183, "mean_absolute_difference_as_percent_of_the_mean_size": 0.1, "mean_absolute_difference_in_changes_between_members_as_percent_of_their_mean_size": 1.1}, "PBEsol against r²SCAN+rVV10": {"on_each_member's_sign": {"agree": 6, "disagree": 0}, "on_each_pair's_order": {"agree": 15, "disagree": 0}, "mean_difference": 0.942, "mean_absolute_difference_as_percent_of_the_mean_size": 7.2, "mean_absolute_difference_in_changes_between_members_as_percent_of_their_mean_size": 10.3}, "LDA against r²SCAN+rVV10": {"on_each_member's_sign": {"agree": 6, "disagree": 0}, "on_each_pair's_order": {"agree": 15, "disagree": 0}, "mean_difference": 0.71, "mean_absolute_difference_as_percent_of_the_mean_size": 5.4, "mean_absolute_difference_in_changes_between_members_as_percent_of_their_mean_size": 9.4}, "HSE06 against r²SCAN+rVV10": {"on_each_member's_sign": {"agree": 6, "disagree": 0}, "on_each_pair's_order": {"agree": 15, "disagree": 0}, "mean_difference": -0.117, "mean_absolute_difference_as_percent_of_the_mean_size": 0.9, "mean_absolute_difference_in_changes_between_members_as_percent_of_their_mean_size": 1.3}}}, {"quantity": "the wurtzite phase's e33, in C/m²", "methods_and_checks": ["DFT, for one domain at 0 K, from structures that the learned potential PET-MAD proposed. Each functional has its own relaxations. Against measurements, the constants e of stress-free cells in r²SCAN+rVV10 had errors of −13 to +24% (14 values) in AlN and its alloys."], "members": [{"member": "n = 0 (Al36Sc12N48)", "r²SCAN+rVV10": 2.25, "r²SCAN": 2.17, "PBEsol": 2.36, "LDA": 2.49, "HSE06": 2.27}, {"member": "n = 1 (Al35Sc12YN48)", "r²SCAN+rVV10": 2.23, "r²SCAN": 2.16, "PBEsol": 2.36, "LDA": 2.48, "HSE06": 2.25}, {"member": "n = 2 (Al34Sc12Y2N48)", "r²SCAN+rVV10": 2.24, "r²SCAN": 2.17, "PBEsol": 2.38, "LDA": 2.5, "HSE06": 2.27}, {"member": "n = 4 (Al32Sc12Y4N48)", "r²SCAN+rVV10": 2.38, "r²SCAN": 2.3, "PBEsol": 2.53, "LDA": 2.65, "HSE06": 2.4}, {"member": "n = 6 (Al30Sc12Y6N48)", "r²SCAN+rVV10": 2.57, "r²SCAN": 2.49, "PBEsol": 2.75, "LDA": 2.87, "HSE06": 2.59}, {"member": "n = 8 (Al28Sc12Y8N48)", "r²SCAN+rVV10": 2.54, "r²SCAN": 2.45, "PBEsol": 2.73, "LDA": 2.86, "HSE06": 2.56}], "agreement": {"margin": 0.015, "all methods": {"on_each_member's_sign": {"agree": 6, "disagree": 0}, "on_each_pair's_order": {"agree": 11, "disagree": 0, "too_close_to_tell": 4}}, "r²SCAN against r²SCAN+rVV10": {"on_each_member's_sign": {"agree": 6, "disagree": 0}, "on_each_pair's_order": {"agree": 12, "disagree": 0, "too_close_to_tell": 3}, "mean_difference": -0.0783, "mean_absolute_difference_as_percent_of_the_mean_size": 3.3, "mean_absolute_difference_in_changes_between_members_as_percent_of_their_mean_size": 4.8}, "PBEsol against r²SCAN+rVV10": {"on_each_member's_sign": {"agree": 6, "disagree": 0}, "on_each_pair's_order": {"agree": 12, "disagree": 0, "too_close_to_tell": 3}, "mean_difference": 0.15, "mean_absolute_difference_as_percent_of_the_mean_size": 6.3, "mean_absolute_difference_in_changes_between_members_as_percent_of_their_mean_size": 20.5}, "LDA against r²SCAN+rVV10": {"on_each_member's_sign": {"agree": 6, "disagree": 0}, "on_each_pair's_order": {"agree": 11, "disagree": 0, "too_close_to_tell": 4}, "mean_difference": 0.273, "mean_absolute_difference_as_percent_of_the_mean_size": 11.5, "mean_absolute_difference_in_changes_between_members_as_percent_of_their_mean_size": 20.5}, "HSE06 against r²SCAN+rVV10": {"on_each_member's_sign": {"agree": 6, "disagree": 0}, "on_each_pair's_order": {"agree": 13, "disagree": 0, "too_close_to_tell": 2}, "mean_difference": 0.0217, "mean_absolute_difference_as_percent_of_the_mean_size": 0.9, "mean_absolute_difference_in_changes_between_members_as_percent_of_their_mean_size": 1.8}}}, {"quantity": "the wurtzite phase's d33 with its plane clamped, in pm/V", "methods_and_checks": ["DFT, for one domain at 0 K, from structures that the learned potential PET-MAD proposed. Each functional has its own relaxations. Against measurements, the constants d of stress-free cells in r²SCAN+rVV10 had errors of −22 to +28% (9 values) in AlN and its alloys."], "members": [{"member": "n = 0 (Al36Sc12N48)", "r²SCAN+rVV10": 9.06, "r²SCAN": 8.66, "PBEsol": 10.55, "LDA": 10.84, "HSE06": 9.2}, {"member": "n = 1 (Al35Sc12YN48)", "r²SCAN+rVV10": 9.09, "r²SCAN": 8.73, "PBEsol": 10.64, "LDA": 10.87, "HSE06": 9.25}, {"member": "n = 2 (Al34Sc12Y2N48)", "r²SCAN+rVV10": 9.32, "r²SCAN": 8.96, "PBEsol": 11.03, "LDA": 11.24, "HSE06": 9.57}, {"member": "n = 4 (Al32Sc12Y4N48)", "r²SCAN+rVV10": 10.62, "r²SCAN": 10.24, "PBEsol": 12.61, "LDA": 12.72, "HSE06": 10.86}, {"member": "n = 6 (Al30Sc12Y6N48)", "r²SCAN+rVV10": 12.56, "r²SCAN": 12.11, "PBEsol": 15.05, "LDA": 15.14, "HSE06": 12.86}, {"member": "n = 8 (Al28Sc12Y8N48)", "r²SCAN+rVV10": 13.05, "r²SCAN": 12.54, "PBEsol": 15.87, "LDA": 16.06, "HSE06": 13.4}], "agreement": {"margin": 0.05, "all methods": {"on_each_member's_sign": {"agree": 6, "disagree": 0}, "on_each_pair's_order": {"agree": 14, "disagree": 0, "too_close_to_tell": 1}}, "r²SCAN against r²SCAN+rVV10": {"on_each_member's_sign": {"agree": 6, "disagree": 0}, "on_each_pair's_order": {"agree": 14, "disagree": 0, "too_close_to_tell": 1}, "mean_difference": -0.41, "mean_absolute_difference_as_percent_of_the_mean_size": 3.9, "mean_absolute_difference_in_changes_between_members_as_percent_of_their_mean_size": 3.3}, "PBEsol against r²SCAN+rVV10": {"on_each_member's_sign": {"agree": 6, "disagree": 0}, "on_each_pair's_order": {"agree": 14, "disagree": 0, "too_close_to_tell": 1}, "mean_difference": 2.01, "mean_absolute_difference_as_percent_of_the_mean_size": 18.9, "mean_absolute_difference_in_changes_between_members_as_percent_of_their_mean_size": 30.8}, "LDA against r²SCAN+rVV10": {"on_each_member's_sign": {"agree": 6, "disagree": 0}, "on_each_pair's_order": {"agree": 14, "disagree": 0, "too_close_to_tell": 1}, "mean_difference": 2.19, "mean_absolute_difference_as_percent_of_the_mean_size": 20.7, "mean_absolute_difference_in_changes_between_members_as_percent_of_their_mean_size": 27.6}, "HSE06 against r²SCAN+rVV10": {"on_each_member's_sign": {"agree": 6, "disagree": 0}, "on_each_pair's_order": {"agree": 14, "disagree": 0, "too_close_to_tell": 1}, "mean_difference": 0.24, "mean_absolute_difference_as_percent_of_the_mean_size": 2.3, "mean_absolute_difference_in_changes_between_members_as_percent_of_their_mean_size": 4.7}}}, {"quantity": "the wurtzite phase's thickness coupling kt², in %", "methods_and_checks": ["DFT, for one domain at 0 K, from structures that the learned potential PET-MAD proposed. Each functional has its own relaxations. Against measurements, the coupling of stress-free cells in r²SCAN+rVV10 had errors of −4 to +94% (7 values) in AlN and its alloys."], "members": [{"member": "n = 0 (Al36Sc12N48)", "r²SCAN+rVV10": 16.1, "r²SCAN": 15.0, "PBEsol": 18.0, "LDA": 19.5, "HSE06": 16.6}, {"member": "n = 1 (Al35Sc12YN48)", "r²SCAN+rVV10": 15.8, "r²SCAN": 14.8, "PBEsol": 17.8, "LDA": 19.2, "HSE06": 16.3}, {"member": "n = 2 (Al34Sc12Y2N48)", "r²SCAN+rVV10": 15.9, "r²SCAN": 14.9, "PBEsol": 18.2, "LDA": 19.5, "HSE06": 16.5}, {"member": "n = 4 (Al32Sc12Y4N48)", "r²SCAN+rVV10": 17.7, "r²SCAN": 16.7, "PBEsol": 20.2, "LDA": 21.4, "HSE06": 18.3}, {"member": "n = 6 (Al30Sc12Y6N48)", "r²SCAN+rVV10": 20.4, "r²SCAN": 19.3, "PBEsol": 23.4, "LDA": 24.6, "HSE06": 21.1}, {"member": "n = 8 (Al28Sc12Y8N48)", "r²SCAN+rVV10": 20.7, "r²SCAN": 19.4, "PBEsol": 24.1, "LDA": 25.4, "HSE06": 21.4}], "agreement": {"margin": 0.15, "all methods": {"on_each_member's_sign": {"agree": 6, "disagree": 0}, "on_each_pair's_order": {"agree": 12, "disagree": 1, "too_close_to_tell": 2}}, "r²SCAN against r²SCAN+rVV10": {"on_each_member's_sign": {"agree": 6, "disagree": 0}, "on_each_pair's_order": {"agree": 12, "disagree": 0, "too_close_to_tell": 3}, "mean_difference": -1.08, "mean_absolute_difference_as_percent_of_the_mean_size": 6.1, "mean_absolute_difference_in_changes_between_members_as_percent_of_their_mean_size": 4.8}, "PBEsol against r²SCAN+rVV10": {"on_each_member's_sign": {"agree": 6, "disagree": 0}, "on_each_pair's_order": {"agree": 13, "disagree": 1, "too_close_to_tell": 1}, "mean_difference": 2.52, "mean_absolute_difference_as_percent_of_the_mean_size": 14.2, "mean_absolute_difference_in_changes_between_members_as_percent_of_their_mean_size": 27.0}, "LDA against r²SCAN+rVV10": {"on_each_member's_sign": {"agree": 6, "disagree": 0}, "on_each_pair's_order": {"agree": 13, "disagree": 0, "too_close_to_tell": 2}, "mean_difference": 3.83, "mean_absolute_difference_as_percent_of_the_mean_size": 21.6, "mean_absolute_difference_in_changes_between_members_as_percent_of_their_mean_size": 22.7}, "HSE06 against r²SCAN+rVV10": {"on_each_member's_sign": {"agree": 6, "disagree": 0}, "on_each_pair's_order": {"agree": 13, "disagree": 0, "too_close_to_tell": 2}, "mean_difference": 0.6, "mean_absolute_difference_as_percent_of_the_mean_size": 3.4, "mean_absolute_difference_in_changes_between_members_as_percent_of_their_mean_size": 4.0}}}, {"quantity": "the wurtzite phase's C33, in GPa", "methods_and_checks": ["DFT, for one domain at 0 K, from structures that the learned potential PET-MAD proposed. Each functional has its own relaxations. Against measurements, the stiffness of stress-free cells in r²SCAN+rVV10 had errors of −16 to +14% (19 values) in AlN and its alloys."], "members": [{"member": "n = 0 (Al36Sc12N48)", "r²SCAN+rVV10": 248.0, "r²SCAN": 251.0, "PBEsol": 224.0, "LDA": 230.0, "HSE06": 246.0}, {"member": "n = 1 (Al35Sc12YN48)", "r²SCAN+rVV10": 246.0, "r²SCAN": 247.0, "PBEsol": 221.0, "LDA": 228.0, "HSE06": 243.0}, {"member": "n = 2 (Al34Sc12Y2N48)", "r²SCAN+rVV10": 240.0, "r²SCAN": 242.0, "PBEsol": 216.0, "LDA": 222.0, "HSE06": 237.0}, {"member": "n = 4 (Al32Sc12Y4N48)", "r²SCAN+rVV10": 224.0, "r²SCAN": 225.0, "PBEsol": 201.0, "LDA": 208.0, "HSE06": 221.0}, {"member": "n = 6 (Al30Sc12Y6N48)", "r²SCAN+rVV10": 205.0, "r²SCAN": 205.0, "PBEsol": 183.0, "LDA": 190.0, "HSE06": 202.0}, {"member": "n = 8 (Al28Sc12Y8N48)", "r²SCAN+rVV10": 194.0, "r²SCAN": 195.0, "PBEsol": 172.0, "LDA": 178.0, "HSE06": 191.0}], "agreement": {"margin": 1.5, "all methods": {"on_each_member's_sign": {"agree": 6, "disagree": 0}, "on_each_pair's_order": {"agree": 15, "disagree": 0}}, "r²SCAN against r²SCAN+rVV10": {"on_each_member's_sign": {"agree": 6, "disagree": 0}, "on_each_pair's_order": {"agree": 15, "disagree": 0}, "mean_difference": 1.33, "mean_absolute_difference_as_percent_of_the_mean_size": 0.6, "mean_absolute_difference_in_changes_between_members_as_percent_of_their_mean_size": 4.4}, "PBEsol against r²SCAN+rVV10": {"on_each_member's_sign": {"agree": 6, "disagree": 0}, "on_each_pair's_order": {"agree": 15, "disagree": 0}, "mean_difference": -23.3, "mean_absolute_difference_as_percent_of_the_mean_size": 10.3, "mean_absolute_difference_in_changes_between_members_as_percent_of_their_mean_size": 5.4}, "LDA against r²SCAN+rVV10": {"on_each_member's_sign": {"agree": 6, "disagree": 0}, "on_each_pair's_order": {"agree": 15, "disagree": 0}, "mean_difference": -16.8, "mean_absolute_difference_as_percent_of_the_mean_size": 7.4, "mean_absolute_difference_in_changes_between_members_as_percent_of_their_mean_size": 5.6}, "HSE06 against r²SCAN+rVV10": {"on_each_member's_sign": {"agree": 6, "disagree": 0}, "on_each_pair's_order": {"agree": 15, "disagree": 0}, "mean_difference": -2.83, "mean_absolute_difference_as_percent_of_the_mean_size": 1.3, "mean_absolute_difference_in_changes_between_members_as_percent_of_their_mean_size": 1.2}}}]}